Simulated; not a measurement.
{"formula": "Mn3(P2O7)2", "space_group": "P-1", "property": "relaxed structure and formation energy", "method": {"name": "r²SCAN+U (U = 1.7 eV on Mn)", "program": "dft", "known_error": "On oxides and halides with a U in our tests, it missed measured formation enthalpies by 0.03 eV per atom and volumes by 1% on average. Its competing phases and elements may have used any of our builds. Put on one zero, their energies agreed within 0.13 meV per atom in nine of ten, but about one magnetic run in fifty ended in another state."}, "notes": ["A learned potential took the relaxation's first steps, and DFT finished it. No distortion of lower symmetry was looked for, except any that an order of spins or orbitals brings, so the crystal may be unstable against one.", "The hull is built from a list of measured and predicted phases of these elements, in the same method. Most of those were relaxed by a learned potential and then loosely by DFT, which in a few left the potential's cell as it was.", "The energies of the metals with a U, and of O₂, F₂ and Cl₂, each have a shift that is fitted to measured formation enthalpies.", "A label such as Mn1 counts that element's sites, in the structure's order.", "The formation energy is relative to Mn's fitted energy, black P (measured enthalpies usually start from red P or else from white P, which lies higher) and O₂'s fitted energy.", "Its gap is called direct or indirect in the zone of the magnetic cell, which is twice as large as the crystal's primitive cell and folds its bands.", "In our tests on oxides, the gap in r²SCAN with a U missed measured ones by 0.5 eV on average, and was about as often too wide as too narrow.", "r²SCAN+U can choose the wrong magnetic order, or give one to a crystal that really has none."], "caution": "Some of these results are doubtful; see the notes after them.", "structure": {"cell": {"a": 7.385, "b": 8.265, "c": 9.939, "alpha": 107.7, "beta": 95.75, "gamma": 107.6}, "sites": [["Mn", "2i", 0.1631, 0.1819, 0.2488], ["Mn", "2i", 0.2653, 0.8452, 0.299], ["Mn", "2i", 0.3164, 0.5406, 0.7879], ["P", "2i", 0.1692, 0.8309, 0.9743], ["P", "2i", 0.2411, 0.4435, 0.0736], ["P", "2i", 0.2631, 0.6016, 0.4831], ["P", "2i", 0.3562, 0.1967, 0.567], ["O", "2i", 0.0115, 0.3507, 0.0522], ["O", "2i", 0.1049, 0.9342, 0.8913], ["O", "2i", 0.1488, 0.4069, 0.3956], ["O", "2i", 0.1871, 0.733, 0.4361], ["O", "2i", 0.2227, 0.9373, 0.1402], ["O", "2i", 0.2378, 0.2963, 0.6507], ["O", "2i", 0.2363, 0.0733, 0.4105], ["O", "2i", 0.2847, 0.4221, 0.9249], ["O", "2i", 0.2932, 0.6469, 0.6463], ["O", "2i", 0.2775, 0.6376, 0.1636], ["O", "2i", 0.33, 0.7621, 0.9286], ["O", "2i", 0.3456, 0.353, 0.1508], ["O", "2i", 0.4417, 0.0887, 0.6324], ["O", "2i", 0.4797, 0.6403, 0.4529]], "relaxed_in": "r²SCAN+U (U = 1.7 eV on Mn)", "before_relaxation": {"source": "a calculated one from the Alexandria database", "space_group": "P-1", "cell": {"a": 7.665, "b": 8.395, "c": 10.072, "alpha": 107.68, "beta": 95.95, "gamma": 107.9}, "sites": [["Mn", "2i", 0.1722, 0.178, 0.2434], ["Mn", "2i", 0.2755, 0.8421, 0.2942], ["Mn", "2i", 0.3092, 0.5329, 0.7814], ["P", "2i", 0.1561, 0.8209, 0.9685], ["P", "2i", 0.2462, 0.4412, 0.0695], ["P", "2i", 0.2657, 0.5959, 0.4772], ["P", "2i", 0.3594, 0.1951, 0.5629], ["O", "2i", 0.0216, 0.357, 0.0533], ["O", "2i", 0.0942, 0.9261, 0.8885], ["O", "2i", 0.1585, 0.4012, 0.3898], ["O", "2i", 0.1892, 0.7231, 0.428], ["O", "2i", 0.217, 0.9296, 0.1339], ["O", "2i", 0.239, 0.2897, 0.6425], ["O", "2i", 0.2477, 0.0729, 0.4049], ["O", "2i", 0.2816, 0.414, 0.9189], ["O", "2i", 0.2904, 0.6413, 0.6397], ["O", "2i", 0.2935, 0.6374, 0.157], ["O", "2i", 0.309, 0.7507, 0.9196], ["O", "2i", 0.3453, 0.3481, 0.1443], ["O", "2i", 0.4396, 0.0877, 0.6295], ["O", "2i", 0.479, 0.6394, 0.4517]]}}, "values": {"formation_energy_eV_per_atom": -2.323, "energy_above_hull_meV_per_atom": 54, "band_gap_eV": 1.04, "gap_is_direct": false, "least_direct_gap_eV": 1.06, "density_g_per_cm3": 3.16, "volume_Å3_per_atom": 12.82, "magnetic_order": "antiferromagnetic", "kind_of_order_is_decided_in_this_method": true, "net_moment_μB_per_formula_unit": 0.0, "dimensions_of_bonding": 3, "is_polar": false, "nearest_neighbours_Å": {"P–O": 1.49, "Mn–O": 1.86}, "neighbours": {"Mn1": "5 O at 2.02 to 2.18 Å", "Mn2": "5 O at 1.86 to 2.05 Å [distorted MnO₅ square pyramid]", "Mn3": "5 O (4 at 1.89 to 1.93 and 1 at 2.33 Å) [MnO₅ square pyramid]", "P1, P2, P3 and P4": "4 O at 1.49 to 1.61 Å", "O1 and O14": "2 P at 1.60 to 1.61 Å (137 to 147° apart)", "O2, O3, O4, O6, O8, O9, O10, O11 and O13": "1 P at 1.49 to 1.53 Å and 1 Mn at 1.86 to 2.07 Å (P–O–Mn 120 to 163°)", "O5, O7 and O12": "1 P at 1.52 to 1.57 Å and 2 Mn at 1.96 to 2.33 Å"}, "shortest_distances_of_other_pairs_Å": {"Mn–Mn": 3.26}, "lowest_mixture_of_other_formulas": [{"formula": "MnPO4", "space_group": "P2_1/c", "share_of_atoms": 0.571, "formation_energy_eV_per_atom": -2.34, "structure_is_by_analogy": true}, {"formula": "MnP2O6", "space_group": "C2/c", "share_of_atoms": 0.429, "formation_energy_eV_per_atom": -2.427}], "energy_above_that_mixture_meV_per_atom": 54}, "notes_on_the_results": {"notes": ["Through its 5 O, Mn1 shares an edge with 1 Mn, and corners with 1 Mn (Mn–O–Mn 123°) and 5 P. Through its 5 O, Mn2 shares an edge with 1 Mn, and corners with 5 P. Through its 5 O, Mn3 shares corners with 1 Mn (Mn–O–Mn 123°) and 5 P. Through their 4 O, P1, P2 and P4 each share corners with 4 Mn and 1 P (P–O–P 137 to 147°). Through its 4 O, P3 shares corners with 3 Mn and 1 P (P–O–P 137°).", "Another structure of this formula, one from the Materials Project in space group P2_1/c, lies 30 meV per atom below the crystal. That structure has a formation energy of −2.353 eV per atom and 12.1 Å³ per atom, and is listed with 42 atoms in its primitive cell. On its own mesh of k-points, that structure's gap is 0.4 eV in r²SCAN+U (a full calculation may find another magnetic order, and a gap that differs by about 1 eV).", "Occupations of the d shells' natural orbitals, out of 1 for each spin, with U = 1.7 eV on Mn: Mn1, majority 1.00 × 2, 0.99 × 2, 0.96 and minority 0.09, 0.06, 0.03 × 3; Mn2, majority 0.99 × 3, 0.98, 0.45 and minority 0.22, 0.12, 0.08, 0.07, 0.06; Mn3, majority 1.00, 0.99 × 2, 0.98, 0.43 and minority 0.24, 0.09 × 2, 0.08, 0.05.", "The electrons with a U may settle in several states, and this is the lowest that a search found in this cell."]}, "run_times": {"relaxation_and_ground_state": ["The learned potential PET-OMat, first guess at the structure, which DFT may not use (42 atoms): 8 s on 4 vCPUs (AMD EPYC).", "r²SCAN+U single point, 58 runs (spin-polarised): from 11 s (42 atoms, 18 k-points) to 3.3 min (42 atoms, 80 k-points) on 16 vCPUs, summing to 34 min.", "r²SCAN+U search for the lowest filling of the orbitals, 2 runs (spin-polarised, light settings): 20 s (42 atoms, 8 k-points) and 35 s (84 atoms, 4 k-points) on 16 vCPUs.", "r²SCAN+U relaxation, 2 runs (42 atoms, spin-polarised): 53 s (36 k-points, 9 steps) and 3.0 min (48 k-points, 8 steps) on 16 vCPUs.", "r²SCAN+U single point with band energies, 3 runs (84 atoms, 40 k-points, spin-polarised): from 1.7 min (bands at 15 k-points) to 3.1 min (bands at 78 k-points) on 16 vCPUs (Intel Xeon), summing to 7.8 min.", "Together these used 12 vCPU-hours."]}}